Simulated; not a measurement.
{"formula": "SrSc(PO4)2", "space_group": "C2/m", "property": "magnetocrystalline anisotropy and orbital moments", "method": {"name": "r²SCAN with spin–orbit coupling, by second variation with a local stand-in for r²SCAN's exchange–correlation kernel in the spins' response", "program": "dft", "known_error": "On 20 ferromagnetic metals in our tests, given their measured structures and orders, it had the measured easy direction for 15 and the anisotropy constant within a factor of two for 10, but another order can reverse its sign."}, "notes": ["These values belong to the calculated collinear order, which may well not be the real one, and another order would have others.", "The finest k-mesh has 2,048 points, with 99 empty bands and a smearing of 0.1 eV.", "An element's sites are numbered as they come in the structure.", "The remaining notes are on the crystal's structure and ground state.", "r²SCAN can give a metal moments that are too large, or that the real one lacks, and can choose the wrong order."], "caution": "The crystal's structure or ground state is in some doubt; see the notes after the results.", "structure": {"cell": {"a": 8.433, "b": 5.341, "c": 7.395, "beta": 90.85}, "sites": [["Sr", "2a", 0, 0, 0], ["Sc", "2c", 0, 0, 0.5], ["P", "4i", 0.3592, 0, 0.7286], ["O", "4i", 0.2303, 0, 0.5834], ["O", "4i", 0.2957, 0, 0.923], ["O", "8j", 0.0376, 0.2634, 0.2906]], "relaxed_in": "r²SCAN", "starting_structure": "a calculated one from the Alexandria database"}, "values": {"anisotropy_constant_MJ_per_m3": null}, "ground_state": {"method": "r²SCAN", "program": "dft", "energy_above_hull_meV_per_atom": 118, "magnetic_order": "ferromagnetic"}, "notes_on_the_results": {"notes": ["None of the figures below is given as a value, since it is an oxide or a halide that comes out as a metal, which is often false and then spoils the anisotropy.", "Spin–orbit coupling is added to the collinear state by second variation. In r²SCAN the spin moments within atomic spheres are O1 0.05, O2 0.19, O3 0.08 μB. The net spin moment gives μ₀M = 0.07 T.", "The easiest direction comes out as b. Spins along [1 0 0.68] cost 0.0009 meV per magnetic atom more, and along [−0.52 0 1], the hardest, 0.0029. The barrier between the first two is K = 0.0017 MJ/m³, to within about 0.0004 from the k-points and their smearing.", "Orbital moments within atomic spheres are all under 0.002 μB.", "The remaining notes are on the crystal's structure and ground state.", "The ground state's Fermi level lies about 0.4 eV below a gap of about 5.0 eV, with 1 hole between them for every 12 atoms. The crystal's carriers and moments are those of holes in its anions' p bands. A functional without exact exchange spreads such holes too far, and so can a hybrid on the same symmetric structure. A real crystal would probably trap them, on single anions or in bonds between two, and not be a magnetic metal."]}, "run_times": {"this_property": ["r²SCAN single point with force-theorem magnetic anisotropy, 2 runs (12 atoms, 256 k-points, spin-polarised): 41 s and 2.0 min (2,048-point k-mesh for the non-self-consistent bands) on 16 vCPUs (AMD EPYC).", "pymatgen, Ewald sums of magnetic dipoles: 1 s on 4 vCPUs (AMD EPYC).", "Together these used 44 vCPU-minutes."]}}